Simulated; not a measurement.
{"series": "Exchange of hydroxide, oxide or water for C₂H₂O₄, to give Zr(IV) with 1 × oxalate, at a net charge of q", "what_changes": "the net charge q, by protons", "about": "These values are gathered from the members' own records, and the series may have further members that aren't given here. A pair of members is compared in the methods that have both. The methods disagree on it if two put it in opposite orders, each by more than any stated margin, and it's otherwise too close to tell if one is within that margin. Signs are counted likewise. A percentage is null where the mean size is within the margin. Agreement between methods doesn't show that they're right.", "quantities": [{"quantity": "log₁₀ K of exchange, with 12 outer waters", "methods_and_checks": ["Single points in def2-TZVPD and SMD water, with any CCSD(T) in a local approximation (DLPNO) and near its basis limit, on B3LYP-D4's structures and vibrations of the lowest forms that a learned potential proposed, at 25 °C. Any CCSD(T) has ωB97M-V's outer waters. All methods share their arrangements, which scatter by about 6 kJ/mol a solute, so small differences between members may be chance. We found too few measured constants of this sort to check it. As a rough guide, this is the check of our binding constants. Against 553 binding constants that were measured, or follow from measured constants, ωB97M-V's values with 12 outer waters were 2.5 powers of ten off on average (50% of their mean size), with a mean error of +1.8."], "members": [{"member": "q = +2", "note": "[Zr(OH)₂(H₂O)₆]²⁺ + C₂H₂O₄ ⇌ [Zr(C₂O₄)(H₂O)₆]²⁺ + 2 H₂O.", "ωB97M-V": 8.0, "PBE0-D3(BJ)": 9.6, "r²SCAN-D4": 7.6, "CCSD(T)": 10.3}, {"member": "q = 0", "note": "[Zr(OH)₄(H₂O)₂] + C₂H₂O₄ ⇌ [Zr(C₂O₄)(OH)₂(H₂O)₃] + H₂O.", "ωB97M-V": 15.7, "PBE0-D3(BJ)": 14.1, "r²SCAN-D4": 13.7, "CCSD(T)": 16.3}], "agreement": {"margin": 0.5, "all methods": {"on_each_member's_sign": {"agree": 2, "disagree": 0}, "on_each_pair's_order": {"agree": 1, "disagree": 0}}, "PBE0-D3(BJ) against ωB97M-V": {"on_each_member's_sign": {"agree": 2, "disagree": 0}, "on_each_pair's_order": {"agree": 1, "disagree": 0}, "mean_difference": 0.0, "mean_absolute_difference_as_percent_of_the_mean_size": 13.5, "mean_absolute_difference_in_changes_between_members_as_percent_of_their_mean_size": 41.6}, "r²SCAN-D4 against ωB97M-V": {"on_each_member's_sign": {"agree": 2, "disagree": 0}, "on_each_pair's_order": {"agree": 1, "disagree": 0}, "mean_difference": -1.2, "mean_absolute_difference_as_percent_of_the_mean_size": 10.1, "mean_absolute_difference_in_changes_between_members_as_percent_of_their_mean_size": 20.8}, "CCSD(T) against ωB97M-V": {"on_each_member's_sign": {"agree": 2, "disagree": 0}, "on_each_pair's_order": {"agree": 1, "disagree": 0}, "mean_difference": 1.45, "mean_absolute_difference_as_percent_of_the_mean_size": 12.2, "mean_absolute_difference_in_changes_between_members_as_percent_of_their_mean_size": 22.1}}}, {"quantity": "log₁₀ K of exchange, with no outer waters", "methods_and_checks": ["Single points in def2-TZVPD and SMD water, with any CCSD(T) in a local approximation (DLPNO) and near its basis limit, on B3LYP-D4's structures and vibrations of the lowest forms that a learned potential proposed, at 25 °C. Each species' form was chosen by ωB97M-V, allowing for outer waters, and so needn't be its lowest without them, or in another method. We found too few measured constants of this sort to check it. As a rough guide, this is the check of our binding constants. Against 553 binding constants that were measured, or follow from measured constants, ωB97M-V's values with no outer waters were 9.3 powers of ten off on average (185% of their mean size), with a mean error of +9.3."], "members": [{"member": "q = +2", "note": "[Zr(OH)₂(H₂O)₆]²⁺ + C₂H₂O₄ ⇌ [Zr(C₂O₄)(H₂O)₆]²⁺ + 2 H₂O.", "ωB97M-V": 10.6, "PBE0-D3(BJ)": 10.8, "r²SCAN-D4": 9.8, "LC-ωPBE-D3(BJ)": 11.8, "CCSD(T)": 12.9}, {"member": "q = 0", "note": "[Zr(OH)₄(H₂O)₂] + C₂H₂O₄ ⇌ [Zr(C₂O₄)(OH)₂(H₂O)₃] + H₂O.", "ωB97M-V": 15.1, "PBE0-D3(BJ)": 14.6, "r²SCAN-D4": 14.9, "LC-ωPBE-D3(BJ)": 15.1, "CCSD(T)": 15.7}], "agreement": {"margin": 0.5, "all methods": {"on_each_member's_sign": {"agree": 2, "disagree": 0}, "on_each_pair's_order": {"agree": 1, "disagree": 0}}, "PBE0-D3(BJ) against ωB97M-V": {"on_each_member's_sign": {"agree": 2, "disagree": 0}, "on_each_pair's_order": {"agree": 1, "disagree": 0}, "mean_difference": -0.15, "mean_absolute_difference_as_percent_of_the_mean_size": 2.7, "mean_absolute_difference_in_changes_between_members_as_percent_of_their_mean_size": 15.6}, "r²SCAN-D4 against ωB97M-V": {"on_each_member's_sign": {"agree": 2, "disagree": 0}, "on_each_pair's_order": {"agree": 1, "disagree": 0}, "mean_difference": -0.5, "mean_absolute_difference_as_percent_of_the_mean_size": 3.9, "mean_absolute_difference_in_changes_between_members_as_percent_of_their_mean_size": 13.3}, "LC-ωPBE-D3(BJ) against ωB97M-V": {"on_each_member's_sign": {"agree": 2, "disagree": 0}, "on_each_pair's_order": {"agree": 1, "disagree": 0}, "mean_difference": 0.6, "mean_absolute_difference_as_percent_of_the_mean_size": 4.7, "mean_absolute_difference_in_changes_between_members_as_percent_of_their_mean_size": 26.7}, "CCSD(T) against ωB97M-V": {"on_each_member's_sign": {"agree": 2, "disagree": 0}, "on_each_pair's_order": {"agree": 1, "disagree": 0}, "mean_difference": 1.45, "mean_absolute_difference_as_percent_of_the_mean_size": 11.3, "mean_absolute_difference_in_changes_between_members_as_percent_of_their_mean_size": 37.8}}}, {"quantity": "the product's shortest bond from the centre to that ligand, in Å", "methods_and_checks": ["B3LYP-D4 in C-PCM water, with no outer waters. Each species' form was chosen by ωB97M-V, allowing for outer waters, and so needn't be its lowest without them, or in another method."], "members": [{"member": "q = +2", "note": "In [Zr(C₂O₄)(H₂O)₆]²⁺.", "B3LYP-D4": 2.107}, {"member": "q = 0", "note": "In [Zr(C₂O₄)(OH)₂(H₂O)₃].", "B3LYP-D4": 2.192}]}]}